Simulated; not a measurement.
{"formula": "Rb3UTe4", "space_group": "P2/c", "property": "magnetic ground state among collinear orders", "method": {"name": "r²SCAN+rVV10", "program": "dft", "known_error": "On compounds of Ce, Yb and the actinides in our tests, it told rightly whether a magnet has a net moment or is an antiferromagnet in 29 of 41, and gave moments to 30 of 43 that have no magnetic order."}, "notes": ["The moments are spins alone, and a site's is that within a sphere whose radius is about 0.4 of its atom's shortest bond.", "A label such as Te1 counts that element's sites, in the structure's order.", "The values with spin–orbit coupling rest on a further run, with no atom moved and the spins started along c. All the others leave it out. A small change in an actinide's spin doesn't show that the coupling matters little.", "A partly filled 5f shell has several states in r²SCAN, and a calculation can end in one that is up to 0.1 eV per atom above the lowest, with another gap and another ranking of the magnetic orders.", "The moments on uranium are the spins alone, without the orbital moment, which opposes the spin and is usually as large or larger. The real moments on uranium, and their order, may be quite different, or they may vanish.", "The fillings of the 5f orbitals in these states weren't compared, so some of the difference between them may not be a coupling of the spins.", "With moments on an open 5f shell, the gap in r²SCAN+rVV10 was typically one to two thirds of HSE06's in our tests, both without spin–orbit coupling, which may narrow them."], "caution": "Some of these results are doubtful; see the notes after them.", "structure": {"cell": {"a": 8.9, "b": 9.986, "c": 8.038, "beta": 109.46}, "sites": [["Rb", "2e", 0, 0.1096, 0.25], ["Rb", "2e", 0, 0.6064, 0.25], ["Rb", "2f", 0.5, 0.3891, 0.25], ["U", "2f", 0.5, 0.8806, 0.25], ["Te", "4g", 0.2789, 0.3235, 0.5411], ["Te", "4g", 0.3097, 0.1019, 0.002]], "relaxed_in": "r²SCAN+rVV10", "starting_structure": "a calculated one from the Alexandria database"}, "values": {"magnetic_order": "antiferromagnetic", "kind_of_order_is_decided_in_this_method": true, "net_moment_μB_per_formula_unit": 0.0, "site_moments_μB": {"U": [1.71, -1.71], "Te1": [0.08, -0.08]}, "with_spin_orbit": {"sizes_of_spin_moments_μB": {"U": 1.52}}, "without_it_on_the_same_k_points": {"sizes_of_spin_moments_μB": {"U": 1.71}}, "list_of_orders": [{"order": "the ground state's order (spins opposed in all of the U–U pairs at 4.68 Å, all at 8.61 Å and none at 8.77 Å)", "energy_meV_per_magnetic_atom": -24}, {"order": "spins opposed in all of the U–U pairs at 4.68 Å, none at 8.61 Å and none at 8.77 Å", "energy_meV_per_magnetic_atom": -24}, {"order": "spins opposed in all of the U–U pairs at 4.68 Å, all at 8.61 Å and all at 8.77 Å", "energy_meV_per_magnetic_atom": -23}, {"order": "spins opposed in all of the U–U pairs at 4.68 Å, none at 8.61 Å and all at 8.77 Å", "energy_meV_per_magnetic_atom": -23}, {"order": "parallel spins", "energy_meV_per_magnetic_atom": 0}]}, "ground_state": {"method": "r²SCAN+rVV10", "program": "dft", "energy_above_hull_meV_per_atom": 31}, "notes_on_the_results": {"notes": ["By their coarse meshes of k-points, the list's energies can be several meV off.", "Spins are opposed in all of the U–U pairs at 4.67 Å. The spins form alternating (1 0 −2) layers, 4.0 Å apart.", "This is the lowest state found from ten collinear starts. The list's distances and energies, per U, are from rougher runs with fewer k-points, on the structure relaxed from parallel spins. With the two compared states relaxed and with the full k-points, this state lies 24 meV per U below parallel spins. The list leaves out further states, from −13.4 up.", "The ground state's band edges weren't searched for again with spin–orbit coupling, so its gap with that may be too wide."]}}